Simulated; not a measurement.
{"formula": "Ba2CuMn(P2O7)2", "space_group": "P1", "property": "altermagnetism and spin splitting", "method": {"name": "r²SCAN+U (U = 1.7 eV on Mn)", "program": "dft", "known_error": "Its classing of a given order agreed with a second analysis for all 137 antiferromagnets in our tests, so it is as sure as the calculated order and structure."}, "notes": ["In the calculated order, spins are opposed in all of the Cu–Mn pairs at 3.32 Å and in none at 4.33 Å. The real crystal's pattern can be another.", "The remaining notes are on the crystal's structure and ground state.", "r²SCAN binds monovalent Cu in oxides too weakly against divalent Cu and the metal, by about 0.1 eV for each Cu atom in our test against measurement. So it makes Cu₂O unstable against CuO and Cu, though the real one is stable.", "r²SCAN+U can choose the wrong magnetic order, or give one to a crystal that really has none."], "caution": "The crystal's structure or ground state is in some doubt; see the notes after the results.", "structure": {"cell": {"a": 5.322, "b": 7.369, "c": 7.601, "alpha": 102.76, "beta": 91.21, "gamma": 94.46}, "sites": [["Ba", "1a", 0, 0, 0], ["Ba", "1a", 0.4129, 0.5505, 0.8628], ["Cu", "1a", 0.0173, 0.1288, 0.5338], ["Mn", "1a", 0.4035, 0.3915, 0.3358], ["P", "1a", 0.4991, 0.9597, 0.3369], ["P", "1a", 0.5107, 0.0409, 0.7167], ["P", "1a", 0.9115, 0.5079, 0.1422], ["P", "1a", 0.927, 0.5928, 0.535], ["O", "1a", 0.1151, 0.4438, 0.5311], ["O", "1a", 0.1333, 0.3852, 0.1252], ["O", "1a", 0.2867, 0.1626, 0.7245], ["O", "1a", 0.2964, 0.1042, 0.3477], ["O", "1a", 0.4395, 0.7936, 0.1873], ["O", "1a", 0.4827, 0.894, 0.5247], ["O", "1a", 0.5008, 0.9324, 0.863], ["O", "1a", 0.6582, 0.5093, 0.5462], ["O", "1a", 0.6612, 0.3898, 0.1302], ["O", "1a", 0.7632, 0.0598, 0.3359], ["O", "1a", 0.7642, 0.1561, 0.721], ["O", "1a", 0.9219, 0.6285, 0.0049], ["O", "1a", 0.9416, 0.6474, 0.3389], ["O", "1a", 0.9991, 0.7686, 0.6731]], "relaxed_in": "r²SCAN+U (U = 1.7 eV on Mn)", "starting_structure": "a calculated one from the Materials Project"}, "values": {"is_altermagnet": false, "largest_spin_moment_within_a_sphere_μB": 4.16}, "ground_state": {"method": "r²SCAN+U", "program": "dft", "energy_above_hull_meV_per_atom": 5, "magnetic_order": "antiferromagnetic"}, "notes_on_the_results": {"notes": ["It isn't an altermagnet, since a translation takes one spin's atoms to the other's, which makes the two spins' bands the same at every k-point. None of the orders that were searched is one.", "The remaining notes are on the crystal's structure and ground state.", "The crystal has moments on Cu, which has no U, and in our tests on such compounds the gap in r²SCAN+U was typically a third of HSE06's."]}}